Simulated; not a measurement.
{"formula": "La4Mg3Rh2", "space_group": "P2/m", "property": "relaxed structure and formation energy", "method": {"name": "r²SCAN", "program": "dft", "known_error": "On alloys and other crystals with few anions or none in our tests, it missed measured formation enthalpies by 0.05 eV per atom and volumes by 1.5% on average. Its competing phases and elements may have used any of our builds. Put on one zero, their energies agreed within 0.13 meV per atom in nine of ten, but about one magnetic run in fifty ended in another state."}, "notes": ["The hull is built from a list of measured and predicted phases of these elements, in the same method. Most of those were relaxed by a learned potential and then loosely by DFT, which in a few left the potential's cell as it was.", "In our tests the cohesive energies of 22 transition metals missed by 0.4 eV per atom on average, and a compound carries its elements' errors in proportion.", "The states at the Fermi level are averaged over about 0.1 eV.", "A label such as La1 counts that element's sites, in the structure's order.", "The formation energy is relative to double hcp La, hcp Mg and fcc Rh.", "Our list of phases has no other structure of this formula, so none was compared."], "values": {"formation_energy_eV_per_atom": -0.449, "energy_above_hull_meV_per_atom": 17, "cohesive_energy_eV_per_atom": 3.97, "band_gap_eV": 0.0, "states_at_fermi_level_per_eV_per_atom": 0.63, "unenhanced_sommerfeld_coefficient_mJ_per_K2_per_mol_of_atoms": 1.49, "density_g_per_cm3": 5.51, "volume_Å3_per_atom": 27.92, "magnetic_order": "none", "dimensions_of_bonding": 3, "is_polar": false, "nearest_neighbours_Å": {"La–Rh": 2.77, "Mg–Rh": 3.05}, "neighbours": {"La1": "2 Rh at 2.77 Å (90° apart), 6 Mg (2 at 3.34, 2 at 3.45 and 2 at 3.63 Å) and 5 La at 3.54 to 3.94 Å", "La2": "4 Rh (2 at 3.04 and 2 at 3.16 Å), 6 Mg (2 at 3.58, 2 at 3.59 and 2 at 3.76 Å) and 5 La at 3.77 to 3.94 Å", "Mg1": "2 Rh at 3.06 Å and 8 La (4 at 3.34 and 4 at 3.59 Å)", "Mg2": "1 Rh at 3.05 Å, 1 Mg at 3.12 Å and 8 La at 3.45 to 3.76 Å", "Rh": "6 La (2 at 2.77, 2 at 3.04 and 2 at 3.16 Å), 1 Rh at 2.97 Å and 2 Mg at 3.05 and 3.06 Å"}, "lowest_mixture_of_other_formulas": [{"formula": "LaMgRh", "space_group": "Pnma", "share_of_atoms": 0.414, "formation_energy_eV_per_atom": -0.62, "structure_is_from": "the Materials Project"}, {"formula": "La15Mg2Rh5", "space_group": "R3m", "share_of_atoms": 0.37, "formation_energy_eV_per_atom": -0.475, "structure_is_by_analogy": true}, {"formula": "LaMg3", "space_group": "Fm-3m", "share_of_atoms": 0.215, "formation_energy_eV_per_atom": -0.152, "structure_is_from": "the Materials Project"}], "energy_above_that_mixture_meV_per_atom": 17}, "structure": {"cell": {"a": 7.82, "b": 3.926, "c": 8.594, "beta": 107.76}, "sites": [["La", "2m", 0.0818, 0, 0.7161], ["La", "2m", 0.3979, 0, 0.172], ["Mg", "1b", 0, 0.5, 0], ["Mg", "2n", 0.3045, 0.5, 0.5104], ["Rh", "2n", 0.3235, 0.5, 0.8705]], "relaxed_in": "r²SCAN", "before_relaxation": {"source": "a calculated one, made by putting other elements into a structure from the Materials Project or the Crystallography Open Database and relaxing it with the learned potential PET-OMat", "space_group": "P2/m", "cell": {"a": 7.936, "b": 3.914, "c": 8.547, "beta": 107.57}, "sites": [["La", "2m", 0.0854, 0, 0.7159], ["La", "2m", 0.3966, 0, 0.1729], ["Mg", "1b", 0, 0.5, 0], ["Mg", "2n", 0.3056, 0.5, 0.5104], ["Rh", "2n", 0.321, 0.5, 0.8814]]}}, "notes_on_the_results": {"notes": ["DFT reaches this structure both by itself and after a learned potential has taken the relaxation's first steps. No distortion of lower symmetry was looked for, except any that an order of spins or orbitals brings, so the crystal may be unstable against one.", "No lower state came from starting with parallel or opposed spins."]}, "run_times": {"relaxation_and_ground_state": ["The learned potential PET-MAD, first guess at the structure, which DFT may not use (9 atoms): 11 s on 4 vCPUs (AMD EPYC).", "r²SCAN single point, 3 runs (9 atoms): from 16 s (144 k-points, light settings) to 28 s (36 k-points, spin-polarised) on 4 vCPUs (AMD EPYC), summing to 64 s.", "r²SCAN single point, 9 runs: from 10 s (9 atoms, 144 k-points, spin-polarised, light settings) to 25 s (18 atoms, 72 k-points, spin-polarised, light settings) on 16 vCPUs (AMD EPYC), summing to 2.2 min.", "r²SCAN relaxation, 2 runs (9 atoms): 9 s (72 k-points, 4 steps) and 18 s (144 k-points, 8 steps) on 16 vCPUs (AMD EPYC).", "r²SCAN single point with band energies (9 atoms, 192 k-points, bands at 261 k-points): 16 s on 16 vCPUs (AMD EPYC).", "Together these used 52 vCPU-minutes."]}}